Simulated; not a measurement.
{"formula": "K2PbHfTe4", "space_group": "P2/m", "property": "band gap", "method": {"name": "HSE06, without phonons or spin–orbit coupling, but for the values that name the coupling", "program": "dft", "known_error": "In our tests on 56 compounds of Tl, Pb or Bi, HSE06 without spin–orbit coupling missed the measured gap by 0.5 eV on average, and was usually too wide."}, "notes": ["The change that spin–orbit coupling makes to the gap is from HSE06 made self-consistent with it.", "In our tests on 16 gaps under 4 eV, HSE06 with the coupling was 0.2 eV narrower than measured on average, and it can be 1 eV narrower in an ionic crystal.", "Coordinates of k are in the reciprocal axes of the conventional cell."], "values": {"band_gap_eV": 0.86, "gap_type": "indirect", "valence_top_at": "zone-boundary point k = (0.5, 0, 0)", "conduction_bottom_at": "zone-boundary point k = (0.5, 0, −0.5)", "least_direct_gap_eV": 0.96, "least_direct_gap_at": "zone-boundary point k = (0.5, 0, 0)", "band_gap_with_spin_orbit_eV": 0.71, "least_direct_gap_with_spin_orbit_eV": 0.81}, "structure": {"cell": {"a": 7.876, "b": 4.367, "c": 8.367, "beta": 106.51}, "sites": [["K", "1a", 0, 0, 0], ["K", "1e", 0.5, 0.5, 0], ["Pb", "1f", 0, 0.5, 0.5], ["Hf", "1g", 0.5, 0, 0.5], ["Te", "2m", 0.2662, 0, 0.7103], ["Te", "2n", 0.2885, 0.5, 0.2995]], "relaxed_in": "r²SCAN+rVV10", "starting_structure": "a calculated one from the Alexandria database"}, "ground_state": {"method": "r²SCAN+rVV10", "program": "dft", "energy_above_hull_meV_per_atom": 6, "band_gap_eV": 0.54, "band_gap_with_spin_orbit_eV": 0.42, "magnetic_order": "none"}, "notes_on_the_results": {"notes": ["The coupling changes the ground state's gap by at most a third, and on average narrows its direct gaps by under a third of the least one, so the bands are taken not to be inverted by it."]}, "run_times": {"this_property": ["HSE06 single point with band energies, 3 runs (8 atoms): from 9 s (18 k-points, bands at 5 k-points) to 34 s (45 k-points, bands at 6 k-points) on 16 vCPUs, summing to 56 s.", "HSE06+SOC single point with band energies (8 atoms, 45 k-points, bands at 2 k-points): 2.1 min on 32 vCPUs (Intel Xeon).", "Together these used 83 vCPU-minutes."]}}